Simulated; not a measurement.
{"formula": "Sc4AuZnGa2", "space_group": "R-3m", "property": "Bader charges", "method": {"name": "r²SCAN, with Bader's analysis of the density", "program": "our DFT code", "known_error": "In our tests on over 100 crystals, our DFT code's and VASP's mean charges of an element differed by 0.01 e in the median, and by about 0.3 e at most, in perchlorates, where our DFT code's match a calculation with all the electrons."}, "notes": ["Sites are numbered by element in the order of the structure's list, and are given only where an element's atoms differ by 0.05 e or more.", "A Bader charge is not an oxidation state: in a salt it's usually smaller, and in an alloy it also counts how the atoms share the space.", "Our own script averages the atoms' charges, and gives any maximum of the density on a bond between two like atoms of a non-metal or metalloid to those atoms.", "Electrons between the atoms, as in an electride, count as an atom's unless the density has a maximum there.", "The values leave out spin–orbit coupling."], "values": {"mean_charges_e": {"Sc": 1.49, "Au": -1.94, "Zn": -1.13, "Ga": -1.44}, "charges_of_unlike_sites_e": {"Sc1": 1.45, "Sc2": 1.53}, "mean_basin_volumes_Å3": {"Sc": 11.9, "Au": 29.2, "Zn": 22.9, "Ga": 25.7}}, "structure": {"cell": {"a": 4.74, "c": 23.256}, "sites": [["Sc", "6c", 0, 0, 0.1247], ["Sc", "6c", 0, 0, 0.3749], ["Au", "3a", 0, 0, 0], ["Zn", "3b", 0, 0, 0.5], ["Ga", "6c", 0, 0, 0.2475]], "relaxed_in": "r²SCAN", "starting_structure": "a calculated one from the Alexandria database"}, "ground_state": {"method": "r²SCAN", "program": "our DFT code", "energy_above_hull_meV_per_atom": 22, "magnetic_order": "none"}, "run_times": {"this_property": ["Our DFT code, r²SCAN single point with Bader charges (8 atoms, 784 k-points): 17 s on 4 vCPUs (AMD EPYC)."]}}